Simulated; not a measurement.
{"formula": "Ca10(O2)(PO4)6", "space_group": "P-3", "property": "vacancy", "of": {"defect": "Ca vacancy", "site": ["Ca", "2d", "1/3", "2/3", 0.5172], "charge": 0}, "method": {"name": "r²SCAN supercell, relaxed in a fixed cell", "program": "dft", "known_error": "In 25 pure metals the vacancy's energy was 0.3 eV from the measured one on average and up to 1.1 eV off, and five vacancies other than O's in compounds with a gap were 0.2 to 1.1 eV too low; no alloy or metallic compound was checked, and of magnetic compounds only two oxides, whose O vacancies were 0.3 and 0.9 eV too high."}, "notes": ["It is in a supercell of 126 atoms that repeats every 11.6 Å.", "In the compound the chemical potential of Ca is at most its element's, and wherever it is lower, the vacancy costs less by as much.", "Only the neutral defect was calculated, though in a crystal with a gap a charged one may cost less.", "An element's sites are numbered in the order in which the structure lists them.", "The remaining notes are on the crystal's structure and ground state.", "The gap in r²SCAN is typically 20 to 30% too narrow, by our tests."], "caution": "Some of these results are doubtful; see the notes after them.", "structure": {"cell": {"a": 9.35, "c": 6.839}, "sites": [["Ca", "2d", "1/3", "2/3", 0.0133], ["Ca", "2d", "1/3", "2/3", 0.5172], ["Ca", "6g", -0.0078, 0.2396, 0.2414], ["P", "6g", 0.0283, 0.6316, 0.2538], ["O", "2c", 0, 0, 0.1105], ["O", "6g", 0.0704, 0.7596, 0.4173], ["O", "6g", 0.0982, 0.7286, 0.0622], ["O", "6g", 0.1177, 0.5323, 0.287], ["O", "6g", 0.1596, 0.4832, 0.7569]], "relaxed_in": "r²SCAN", "starting_structure": "a guess, made by putting other elements into another crystal's structure, and relaxing or resizing it with learned potentials"}, "values": {"formation_energy_with_its_atom_put_in_its_element_eV": 8.36, "the_same_with_no_atom_moved_eV": 10.03, "element_as": "fcc Ca (space group Fm-3m)", "change_of_net_moment_muB": null}, "ground_state": {"method": "r²SCAN", "program": "dft", "energy_above_hull_meV_per_atom": 0, "magnetic_order": "none"}, "notes_on_the_results": {"notes": ["Those differ slightly, which adds to the error of any difference between the runs, and can by itself fail a check.", "Of the sites that DFT relaxed, the cheapest is Ca2. In the unrelaxed cell, electrons or holes crowd the bands, for which our own rough estimate has taken 1.55 eV off. Without such corrections, relaxing gains 2.17 eV.", "Relaxing moves the nearest atoms: 6 O by 0.11 Å outwards on average.", "It has no moment. A state with 2.0 μB lies 0.66 eV lower in this cell. It was set aside, since it lies higher once each has its estimated correction for band filling. That estimate is rough for such a vacancy, so its moment is unsure. The crystal's gap in r²SCAN is 3.62 eV, and the vacancy leaves 2.0 holes in the valence band or near it. Electrons or holes crowd the band of so small a cell, and an estimate of that, 1.06 eV, has been taken off the energy. Even so, the vacancy's energy can lie 0.5 eV from a lone one's.", "Many real oxides, nitrides and halides trap a hole on one or two anions beside a cation's vacancy, and a functional without exact exchange tends to spread it. So such a vacancy's empty levels may lie much deeper in the gap, and nothing here shows that it is a shallow acceptor.", "A learned potential (PET-OMat) gave DFT its first guesses, and found no other low minimum by pushing the atoms around this vacancy. 11 further starting structures for DFT had a new bond between two of the vacancy's anions. Those gave no clearly lower form. Also relaxed: Ca3 from its first guess, 0.27 eV higher, but 0.79 eV lower without our estimates for crowded bands (its largest move is O's 0.53 Å and its shortest new contact is Ca–O at 2.53 Å); Ca3 from a starting structure with bonded anions, 0.36 eV higher, but 0.70 eV lower without our estimates for crowded bands (its largest move is O's 0.45 Å and its shortest new contact is Ca–O at 2.64 Å); Ca1, 0.16 eV higher (its largest move is O's 0.26 Å)."]}, "run_times": {"this_property": ["The learned potential PET-OMat, relaxations of a supercell with a vacancy (125 atoms, 3 defect positions): 4.7 min on 16 vCPUs (Intel Xeon).", "r²SCAN relaxation in a fixed cell, 31 runs (4 k-points): from 29 s (125 atoms, 7 steps) to 6.0 min (125 atoms, spin-polarised, 5 steps) on 16 vCPUs, summing to 66 min.", "r²SCAN single point, 37 runs: from 15 s (125 atoms, 4 k-points) to 9.5 min (125 atoms, 3×3×3 k-mesh, spin-polarised) on 16 vCPUs, summing to 67 min.", "r²SCAN single point (42 atoms, 12 k-points): 12 s on 4 vCPUs (Intel Xeon).", "r²SCAN single point, with its SCF unconverged (125 atoms, 4 k-points, spin-polarised): 9.6 min on 16 vCPUs (AMD EPYC).", "r²SCAN single point, 4 runs (125 atoms, 4 k-points, spin-polarised): 9.8 to 33 min each on 32 vCPUs, summing to 65 min.", "r²SCAN single point, 6 runs (125 atoms, 4 k-points, spin-polarised): 3.2 to 6.8 min each on 16 vCPUs, summing to 26 min.", "Together these used 81 vCPU-hours.", "Its runs, timed or not, include those on the perfect crystal, but not any shared ones behind its element's energy."]}}